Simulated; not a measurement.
{"reaction": "GeCl4 → GeCl3 + Cl", "what": "Loss of Cl from germanium tetrachloride as a radical, in the gas", "about": "Each species is calculated as one uncharged molecule in vacuum, in its lowest form found, whatever its form in a real solid, liquid or vapour. Molecules are chosen to fill series, and some have never been made.", "series": ["Loss of Cl from MCl4 as a radical, in the gas", "Loss of X from GeCl3X as a radical, in the gas", "Loss of X from GeX4 as a radical, in the gas", "Loss of Cl from GeCl3Z as a radical, in the gas", "Loss of Cl from GeClZ3 as a radical, in the gas", "Loss of Cl from GeClₙMe₄₋ₙ as a radical, in the gas", "Loss of Cl from GeClₙ(OH)₄₋ₙ as a radical, in the gas", "Loss of Cl from GeClₙF₄₋ₙ as a radical, in the gas", "Loss of Cl from GeClₙ(NH2)₄₋ₙ as a radical, in the gas", "Loss of Cl from GeClₙ(NMe2)₄₋ₙ as a radical, in the gas", "Loss of Cl from GeClₙ(OiPr)₄₋ₙ as a radical, in the gas", "Loss of Cl from GeClₙH₄₋ₙ as a radical, in the gas", "Loss of Cl from GeClₙ as a radical, in the gas"], "method": {"program": "The DFT code, in Gaussian basis sets, with all electrons and scalar relativity (X2C).", "structures": "Shapes, conformers and spins were searched with the learned potential OrbMol-v2. The lowest few of each spin were then relaxed in PBE0-D3(BJ), which also gave the harmonic vibrations. That used x2c-TZVPPall on C and H, and the energies' basis on other atoms.", "energies": "Single points on those structures, each with a search for lower electronic states, in x2c-TZVPPall (quadruple zeta from K on) with added diffuse functions, and with no counterpoise correction. Open shells are unrestricted, and so is a singlet where that lowers it. Each species has the spin that is lowest in ωB97M-V, which is the main method. ωB97M(2) is a double hybrid.", "CCSD(T)": "On restricted Hartree–Fock orbitals, in x2c-TZVPPall, plus MP2's change on going to x2c-QZVPPall with added diffuse functions. Hf to Hg instead have cc-pwCVTZ-PP and cc-pwCVQZ-PP, with core potentials. The valence is correlated, with any shells just under it, and the rest is frozen. It isn't extrapolated to a complete basis.", "thermal_terms": "An ideal gas at 1 bar, of rigid rotors with PBE0-D3(BJ)'s unscaled harmonic vibrations. The entropy of modes under about 100 cm⁻¹ is damped by Grimme's formula. Only one conformer counts, so entropies and free energies of floppy molecules are rough. All the methods share these terms, and the spin–orbit shift.", "charges_and_bond_orders": "Intrinsic charges and spin populations come from the DFT code's own form of intrinsic atomic orbitals, and bond orders are Wiberg–Mayer indices in similar orbitals.", "spin_orbit_coupling": "Only degenerate radicals' first-order lowering is counted, from their PBE0 orbitals, or for a free atom from the DFT code's built-in PBE atom."}, "check_against_measurements": "On 36 measured main-group bond enthalpies (nearly all to H, halogens or alkyls, and none of them to Ga or In), ωB97M-V is off by a mean of 10 kJ/mol (3.1%), and passes the marks that were set beforehand. Its changes between like molecules are 18% off, and 40 of the 40 clear ones have the right sign. The other methods' mean errors are PBE0-D3(BJ) 4.7% on 39, r²SCAN-D4 5.4% on 39, ωB97M(2) 3.3%, CCSD(T) 3.3% on 38. Cases that the two ωB97M functionals were probably fitted to don't count for those.", "check_of_the_search": "Of 139 random reactions that were searched again, with 2.5 times the effort and other random starts, 0 of 263 species and 2 of 32 saddles came out over 4 kJ/mol lower. The largest fall in a barrier was 41 kJ/mol (13%). The reaction enthalpies moved by a mean of 0.1 kJ/mol (0.04%). That leaves out 1 whose repeat hadn't ended.", "products_less_reactants": {"enthalpy_at_298_K_kJ_per_mol": {"ωB97M-V": 367.5, "PBE0-D3(BJ)": 362.4, "r²SCAN-D4": 359.3, "ωB97M(2)": 374.8, "CCSD(T)": 371.3}, "agreement": "The 5 values agree on its sign. They span 16 kJ/mol, or 4% of ωB97M-V's.", "its_parts_kJ_per_mol": {"ωB97M-V electronic energy": 373.8, "spin–orbit shift": -3.7, "PBE0-D3(BJ) zero-point energy": -5.2, "heating to 298 K": 2.6}, "PBE0-D3(BJ)_entropy_at_298_K_J_per_mol_K": 153, "ωB97M-V_Gibbs_energy_at_1_bar_kJ_per_mol": {"298 K": 322, "500 K": 291, "700 K": 260}, "D3(BJ)_dispersion's_part_of_PBE0's_value_kJ_per_mol": 7.1}, "the_broken_bond_in_PBE0-D3(BJ)": {"ligand": "Cl", "distances_Å": {"Ge–Cl": 2.113}, "bond_order": 0.9, "relaxed_force_constant_N_per_m": 276, "ligand's_intrinsic_charge_e": -0.26, "ligand's_Bader_charge_e": -0.5, "electronic_energy_to_part_the_unrelaxed_fragments_kJ_per_mol": 371, "their_relaxation_afterwards_kJ_per_mol": {"the rest": -3, "the ligand": 0}}, "ceilings_on_the_rate": {"method": "A rough ceiling, as no path was searched: the equilibrium constant, times the rate at which the two products would rejoin if every collision of hard spheres 5 Å across did so, and at most kT/h. A barrier to rejoining, a change of spin or the need to line up makes the real rate lower, perhaps by powers of ten. It's the forward rate alone, in the high-pressure limit, so a small molecule at a reactor's pressure can be far slower, and a surface far faster. The rates aren't checked against measurements, and an error of 10 kJ/mol changes one 8-fold at 300 °C. The methods share their entropies, whose error can be tenfold too, and isn't in the spread.", "200 °C": {"log10_of_the_rate_per_s": {"ωB97M-V": -22.7, "PBE0-D3(BJ)": -22.2, "r²SCAN-D4": -21.8, "ωB97M(2)": -23.5, "CCSD(T)": -23.1}, "spread_across_methods_in_powers_of_ten": 1.7, "in_ωB97M-V": {"set_by": "the products' parting", "ΔH_kJ_per_mol": 368, "log10_of_the_prefactor_of_exp(−ΔH/RT)_per_s": 17.9}}, "300 °C": {"log10_of_the_rate_per_s": {"ωB97M-V": -15.7, "PBE0-D3(BJ)": -15.2, "r²SCAN-D4": -14.9, "ωB97M(2)": -16.3, "CCSD(T)": -16.0}, "spread_across_methods_in_powers_of_ten": 1.4, "in_ωB97M-V": {"set_by": "the products' parting", "ΔH_kJ_per_mol": 367, "log10_of_the_prefactor_of_exp(−ΔH/RT)_per_s": 17.8}}, "400 °C": {"log10_of_the_rate_per_s": {"ωB97M-V": -10.7, "PBE0-D3(BJ)": -10.3, "r²SCAN-D4": -10.1, "ωB97M(2)": -11.3, "CCSD(T)": -11.0}, "spread_across_methods_in_powers_of_ten": 1.2, "in_ωB97M-V": {"set_by": "the products' parting", "ΔH_kJ_per_mol": 367, "log10_of_the_prefactor_of_exp(−ΔH/RT)_per_s": 17.8}}}, "species": [{"species": "GeCl4", "name": "germanium tetrachloride", "formula": "Cl4Ge", "spin": "singlet", "starts_relaxed": {"by the learned potential": 16, "by DFT, until clearly higher": 3}, "in_PBE0-D3(BJ)": {"bonds_to_the_centre": [{"ligand": "Cl", "count": 4, "distances_Å": {"Ge–Cl": 2.113}, "bond_order": 0.9, "relaxed_force_constant_N_per_m": 276, "ligand's_intrinsic_charge_e": -0.26}], "angles_degrees": {"Cl–Ge–Cl": [109, 110]}, "centre's_charge_e": {"intrinsic": 1.03, "Bader": 1.99}, "dipole_moment_D": 0.0, "highest_filled_level_eV": -9.67, "orbital_gap_eV": 7.15, "zero_point_energy_kJ_per_mol": 15.0, "entropy_at_298_K_J_per_mol_K": 348, "strongest_harmonic_infrared_bands_[cm⁻¹,km/mol]": [[167, 23], [456, 248]], "atoms_Å": "Ge 0.000 0.000 0.000; Cl -0.201 1.581 -1.387; Cl -1.105 0.449 1.744; Cl 2.038 -0.244 0.501; Cl -0.732 -1.786 -0.858"}}, {"species": "GeCl3", "name": "germanium trichloride", "formula": "Cl3Ge", "spin": "doublet", "⟨S²⟩_in_ωB97M-V": 0.754, "starts_relaxed": {"by the learned potential": 16, "by DFT, until clearly higher": 3}, "in_PBE0-D3(BJ)": {"bonds_to_the_centre": [{"ligand": "Cl", "count": 3, "distances_Å": {"Ge–Cl": 2.149}, "bond_order": 0.96, "relaxed_force_constant_N_per_m": 230, "ligand's_intrinsic_charge_e": -0.26}], "angles_degrees": {"Cl–Ge–Cl": [109]}, "centre's_charge_e": {"intrinsic": 0.78, "Bader": 1.49}, "centre's_intrinsic_spin_population": 0.59, "dipole_moment_D": 1.15, "highest_filled_level_eV": -7.64, "orbital_gap_eV": 2.95, "zero_point_energy_kJ_per_mol": 9.8, "entropy_at_298_K_J_per_mol_K": 336, "strongest_harmonic_infrared_bands_[cm⁻¹,km/mol]": [[128, 3], [162, 4], [379, 9], [418, 183]], "atoms_Å": "Ge 0.000 0.000 0.000; Cl 1.586 -1.138 -0.899; Cl 0.638 2.044 0.179; Cl -0.378 -0.783 1.965"}}, {"species": "Cl", "name": "chlorine atom", "formula": "Cl", "smiles": "[Cl]", "spin": "doublet", "⟨S²⟩_in_ωB97M-V": 0.752}], "run_times": ["search over shapes, conformers and spins, with the learned potential OrbMol-v2, 2 runs (4 to 5 atoms): 15 to 19 s each on 4 vCPUs (AMD EPYC).", "PBE0-D3(BJ) relaxations and vibrations, in the DFT code, 3 runs (1 to 5 atoms): 5 to 241 s each on 4 vCPUs (AMD EPYC, Intel Xeon).", "single points in four functionals, with PBE0's charges and bond orders, in the DFT code, 3 runs (1 to 5 atoms): 7 to 41 s each on 4 vCPUs (AMD EPYC, Intel Xeon).", "CCSD(T) in a triple-zeta basis, and MP2 in a quadruple-zeta one, in the DFT code, 2 runs (4 to 5 atoms): 21 to 48 s each on 8 vCPUs (AMD EPYC).", "CCSD(T) in a triple-zeta basis, and MP2 in a quadruple-zeta one, in the DFT code (1 atoms): 4 s on 4 vCPUs (AMD EPYC).", "PBE0-D3(BJ) single points of the two unrelaxed fragments, in the DFT code (4 atoms): 6 s on 4 vCPUs (AMD EPYC)."]}